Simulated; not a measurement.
{"title": "Selective deposition: HfCl₄ [hafnium tetrachloride] on a layer of the inhibitor Si(nPr)Cl₃ [trichloro(propyl)silane] on bare W(110)", "layer": {"each_molecule_binds_by": "Si(nPr)Cl₃ → SiC₃H₇* + 3 Cl*", "molecules_in_the_full_cell": 2, "molecules_per_nm2": 1.3, "note": "The layer is taken as given here, whether or not it would form and last at a process's temperature."}, "notation": "A star marks what is bound to the surface, and an inhibitor's group is written as its formula in square brackets.", "series": [{"series": "Selective deposition: HfCl₄ [hafnium tetrachloride] on a layer of Si(nPr)Cl₃ [trichloro(propyl)silane] on each surface", "what_changes": "the surface"}, {"series": "Selective deposition: each precursor on a layer of Si(nPr)Cl₃ [trichloro(propyl)silane] on bare W(110)", "what_changes": "the precursor"}, {"series": "Selective deposition: HfCl₄ [hafnium tetrachloride] on a layer of each inhibitor on bare W(110)", "what_changes": "the inhibitor"}], "method": {"slab": "The slab was cut from the bulk crystal, with 4 atomic layers. The lowest 2 are held at the bulk's places. Its pattern was then repeated in a wider cell. Learned potentials proposed the layer's packing. For this record DFT relaxed all but the 42 held atoms of the slab's 112 (W₈₄Si₂C₆H₁₄Cl₆), in a periodic cell of 12.94 by 12.94 Å at 118° (1.48 nm²) that is 25 Å high. Those atoms and that height are the full layer's.", "dft": "Plane-wave PAW DFT, with a cutoff of 510 eV (around which the plane waves fade out), a 2×2 mesh of k-points shifted from Γ by 0.5 and 0.5 of a step, Gaussian smearing of 0.2 eV and a dipole correction. Each gas is one molecule in a box, at the same cutoff. Structures were converged on r²SCAN+rVV10's own forces, to 0.05 eV/Å, or at worst 0.1, unless a doubt says otherwise, by our optimiser, in which a learned potential only chooses the next point. Each energy is then a single point with a search for lower electronic states, magnetic ones included. The values in optB88-vdW and rev-vdW-DF2 are such single points on r²SCAN+rVV10's structures, and not those methods' own minima or saddles. The values on a finer k-mesh are single points on the same structures.", "search": "The structures were proposed by the potential PET-MAD (PET-MAD-S 1.6, learned from r²SCAN without spin), with D3(BJ) added. For binding, the whole precursor was dropped on the layer from up to 32 starts, and the lowest were briefly annealed with the layer. A reaction's own start counts as bound too, unless the potential's way in to it has a hump that would hinder it. A lower start behind such a hump is noted, or listed as a reaction if it binds by over 1.8 eV. Each search's energies count from the lowest, in DFT, of a few forms of the layer alone, among them any lower one that it had itself made. These reactions were searched, unless a note says otherwise: the sort that is fastest on the clean face and up to two others, at the roomiest places that the layer leaves, and the likeliest of a few sorts of attack on the inhibitor. For each, the precursor was lowered into the layer from up to 32 starts, held with its bonds half made, and annealed. The lowest structures were climbed to saddles, or scanned along those bonds. Where the top was low, the precursor was also drawn back out by stages, to look for a higher point on its way in. DFT then converged the best path's top and its products, but didn't follow the path between them. A saddle has a negative curvature in DFT along the reacting bonds, and may have soft unstable motions besides. Where none was reached, the top is a structure that springs held, without the springs' energy, which can lie above or below the true saddle. Where the way in has a top too, the values are for the one whose free energy at 500 K is estimated to be higher, and each rate takes whichever is higher by its own method and temperature. A second learned potential also annealed some of the best structures, and its structure is used where DFT found that clearly lower. A lower pose or path, or another reaction altogether, may exist.", "states": "All of these are r²SCAN+rVV10's, unless a key names another method. An atom's number is its place in the cell, and a bonded neighbour is any atom within about 1.3 times the sum of the covalent radii, which at a saddle can be a mere contact. Energies count from the surface before the step, with any arriving gas far away. The dipole is the whole cell's, and is positive where its positive end is on top. The room above a site is the mean distance to the inhibitors' nearest heavy atom from points 1.5, 3 and 4.5 Å above it, each counted up to 6 Å. Positions are those of the precursor and the atoms that hold it, with the vacuum along +z.", "rates": "Rates are by transition-state theory, from each named method's energies on r²SCAN+rVV10's structures, with a value for each temperature. The spread is the range of the methods' logarithms. rev-vdW-DF2 and optB88-vdW are close kin, so their agreement shows little. Gases are ideal, with their translation, rigid rotation, symmetry number and spin. Vibrations from the clean face are r²SCAN+rVV10's harmonic ones for the same sort of state without the inhibitor, so they leave out any entropy that crowding takes. Estimated vibrations come from a rule of ours, which turns a gas's rigid motions into soft vibrations and is fitted to calculated ones, so their prefactors are only typical ones. On 919 calculated states, most of them outside that fit, it misses the free energy's thermal part by 12% on average (about 13-fold in a rate at 280 °C), and by far more with bulky ligands, so it's shifted to match a like calculated state where there is one. Every site is taken to cover 0.2 nm², to match the calculated one, to ignore its neighbours and to trap each molecule that strikes it while it's empty. Desorption follows from that by detailed balance. “At once” marks a constant over kT/h, about 10¹³ s⁻¹, where this theory fails and no spread is given. A reaction's rate is how fast an unreacted site is converted for good, if that were its only reaction. A product can fall back until its by-product leaves, or until a further step uses it up, which is assumed to take a second. Only the time that a site spends unreacted is counted, so a rate can exceed that step's. A reaction with no barrier, whose product lies below the bound molecule, is taken straight from the gas, with no wait as that molecule, so its rate is an upper limit. The rate includes the wait for a molecule, so it can't exceed the collisions, and methods that all reach that limit may still differ on the barrier. Tunnelling, other conformers and a weakly bound molecule's free gliding are left out, so the spread isn't the whole error. These are single steps on an ideal face, and not rates of growth."}, "known_errors": ["This method's transition states missed our check against measurements: r²SCAN+rVV10 put 18 of 19, mostly of small molecules on silicon and metals, lower against the gas than experiments do, and was off by 0.38 eV on average (76% of their mean size, or 3.7 decades in a rate at 250 °C), and rev-vdW-DF2 by 0.30 eV (59%). A second check judged r²SCAN+rVV10's mean errors by pass marks that we fixed beforehand. Its measurements are mostly of small molecules, and its desorptions mostly of weakly bound ones, near 200 K. The 55 free-energy barriers to desorption from metals were 22% off, mostly too high, which passes, but is no better than guessing one value for all (rev-vdW-DF2 was 30% off, mostly too low, and misses). Without Au and Ag r²SCAN+rVV10's error is 32%, which would miss. The 31 on bare oxides and graphite were 18% off, which passes (rev-vdW-DF2 was 29% off, and misses). The 20 prefactors of desorption were 1.5 decades off, mostly too high, which only just passes, but is no better than guessing one value for all. The 16 free-energy barriers to a first reaction on metals were 26% off, mostly too low, which misses (rev-vdW-DF2 was 26% off, mostly too low, and misses). The 14 free-energy barriers to a layer's decomposition on metals were 51% off, mostly too high, which misses, and is no better than guessing one value for all (rev-vdW-DF2 was 50% off, and misses). The worst was four times too high, in a perfect layer that left its fragments no free site, and 3 more layers gave no value. The 10 chances that a precursor reacts at a collision were 4.2 decades off, too high in 8, which misses, and is no better than guessing one value for all (rev-vdW-DF2 was 4.0 decades off, too high in 8, and misses). About half of those references are our estimates from the dose that saturates a face, whereas the calculation is for its best site. The 12 chances that H₂ or CH₄ reacts at a collision with a metal were 1.6 decades off, too high in 12, which passes (rev-vdW-DF2 was 1.0 decades off, too high in 10, and passes). The 43 full layers' densities were 27% off, which misses. On metals the outcome was right for 42 of 43 molecules that react on heating, and 18 of 27 that leave whole, which misses. Another 5 of its slowest cases hadn't ended. No rate was checked for a precursor of Mo, Ru or Hf, on a native oxide, or for any precursor on a layer.", "The layer is one packing in a small periodic cell, on an ideal slab, and a missing molecule repeats in every cell. A real layer has a range of gaps, and boundaries and dirt, and can spread aside to make room. A co-reactant can also change it, as by hydrolysing a silane's remaining ligands. So these numbers don't say whether a real film grows. No barrier in a layer has been checked against a measurement.", "Forty cases on layers were searched again, from another seed and with twice the effort. In r²SCAN+rVV10, 76 bound states moved by 0.06 eV on average (5% of the binding), and three were lower by 0.2 to 0.9 eV. 126 reactions' tops moved by 0.15 eV (13% of their mean distance from the gas's level): 12 were lower by 0.2 to 1.3 eV, and 14 higher by 0.2 to 1.0. So the fastest rate at 250 °C moved over a hundredfold on 17 of 75 faces. Both searches share their potentials and their rules for sites, and can miss the same path.", "Outside the rates, energies are electronic ones, extrapolated to no smearing, with no zero-point, thermal or entropy terms and no spin–orbit coupling. They hold for this slab and coverage, and the slab's size wasn't varied for this case.", "These are calculated steps on ideal slabs, and no forecast of whether or where a film grows, even where the methods agree. A rule that we built on such steps called 22 of 50 published cases of selective deposition rightly (44%), where always saying “no selectivity” gets 25."], "on_the_full_layer": {"the_layer_alone": {"room_above_the_roomiest_site_Å": 3.1, "work_function_eV": 4.07, "dipole_e_Å": 0.8}, "binding": {"value": {"quantity": "adsorption energy of the whole precursor, which is negative where it binds", "eV": {"r²SCAN+rVV10": -1.05, "optB88-vdW": -0.98, "rev-vdW-DF2": -0.86, "r²SCAN+rVV10 on a finer k-mesh": -1.05}, "agreement": "The slab's 3 methods with dispersion agree on the sign, and span 0.19 eV, or 18% of r²SCAN+rVV10's value."}, "held_by": "bonding of its Cl to the face's W, bonding of its Hf to an inhibitor's Cl and bonding of its Hf to the face's W", "shortest_distances_Å": {"its Hf to the face's W": 3.39, "its Hf to an inhibitor's Cl": 2.81, "its Cl to the face's W": 2.51}, "height_of_its_Hf_above_the_undisturbed_layer's_highest_heavy_atom_Å": -1.1, "bader_charge_of_the_bound_molecule_e": -0.23}, "reactions": [{"sort": "scission of its Hf–Cl bond", "equation": "HfCl₄ → HfCl₃* + Cl*"}, {"sort": "the reaction of a pose as DFT relaxed it", "equation": "HfCl₄ → its products* (Hf–Cl parted)", "outcome": "A pose that the learned potential had reached from the gas, with springs keeping the precursor whole, reacted as DFT relaxed it. No barrier before that pose was searched for.", "doubts": ["Some of these results are doubtful; see the notes after them."], "values": [{"quantity": "reaction energy with all the products on the surface, from the layer and the gas apart", "eV": {"r²SCAN+rVV10": -1.46, "optB88-vdW": -1.25, "rev-vdW-DF2": -1.23, "r²SCAN+rVV10 on a finer k-mesh": -1.45}, "agreement": "The slab's 3 methods with dispersion agree on the sign, and span 0.23 eV, or 16% of r²SCAN+rVV10's value."}], "states": [{"state": "the products on the surface", "energy_eV": -1.46, "height_of_its_Hf_above_the_undisturbed_layer's_highest_heavy_atom_Å": -1.5, "bonded_neighbours_Å": {"Hf113": "Cl117 2.35, Cl116 2.37, Cl98 2.52, Cl115 2.58, Cl114 2.94, W72 3.10, W73 3.12, W68 3.47"}, "bader_charges_e": {"Hf113": 2.2}, "work_function_eV": 4.64, "dipole_e_Å": 0.33}], "notes_on_the_results": {"doubts": ["The search moved inhibitors by up to 1.8 Å across the face, and the energies include that. No barrier to those moves was calculated, so the layer may block more than this shows."]}}], "not_searched": ["No further reaction was searched, since in the learned potential the precursor reacts freely with the face itself."], "rates": {"celsius": [150, 250, 350], "gas_pressure_Pa": 10, "log10_collisions_with_a_site_per_second": [4.2, 4.1, 4.1], "the_whole_molecule": {"vibrations": "estimated", "entropy_of_adsorption_J_per_mol_K_at_250_C_and_1_bar": -200, "desorption": {"log10_prefactor_per_second_at_250_C": 18.3, "arrhenius_activation_energy_eV_at_250_C": {"r²SCAN+rVV10": 0.99, "rev-vdW-DF2": 0.8, "optB88-vdW": 0.92}, "log10_rate_constant_per_second": {"r²SCAN+rVV10": [6.5, 8.8, 10.3], "rev-vdW-DF2": [8.8, 10.6, 11.9], "optB88-vdW": [7.3, 9.4, 10.9], "spread": [2.3, 1.8, 1.6]}}, "log10_share_of_sites_taken_if_it_did_not_react": {"r²SCAN+rVV10": [-2.4, -4.7, -6.2], "rev-vdW-DF2": [-4.6, -6.5, -7.8], "optB88-vdW": [-3.2, -5.3, -6.8], "spread": [2.2, 1.8, 1.6]}}, "reactions": [{"equation": "HfCl₄ → HfCl₃* + Cl*"}, {"equation": "HfCl₄ → its products* (Hf–Cl parted)", "note": "No barrier was found on the path to its product. By r²SCAN+rVV10 at 150 °C its product mostly falls back, so its rate rests on the assumed further step, and would be higher if that is quicker.", "vibrations": "estimated", "log10_rate_per_site_per_second_if_it_were_the_only_reaction": {"r²SCAN+rVV10": [2.5, -0.6, -2.7], "rev-vdW-DF2": [-0.3, -2.9, -4.7], "optB88-vdW": [0.0, -2.7, -4.5], "spread": [2.8, 2.3, 2.0]}}]}}, "on_the_layer_with_one_molecule_missing": {"the_layer_alone": {"room_above_the_roomiest_site_Å": 4.6, "work_function_eV": 4.37, "dipole_e_Å": 0.55}, "binding": {"value": {"quantity": "adsorption energy of the whole precursor, which is negative where it binds", "eV": {"r²SCAN+rVV10": -3.07, "optB88-vdW": -2.75, "rev-vdW-DF2": -2.73, "r²SCAN+rVV10 on a finer k-mesh": -3.04}, "agreement": "The slab's 3 methods with dispersion agree on the sign, and span 0.34 eV, or 11% of r²SCAN+rVV10's value."}, "held_by": "bonding of its Hf to the face's W and bonding of its Cl to the face's W", "shortest_distances_Å": {"its Cl to the face's W": 2.52, "its Hf to the face's W": 2.68}, "height_of_its_Hf_above_the_undisturbed_layer's_highest_heavy_atom_Å": -1.8, "bader_charge_of_the_bound_molecule_e": -0.7}, "reactions": [{"sort": "scission of its Hf–Cl bond", "equation": "HfCl₄ → HfCl₃* + Cl*", "outcome": "DFT converged a saddle, which in the learned potential leads from the whole precursor to the products. On the way in between the inhibitors, the potential found no hump that lay above both its own top of the reaction and a level 1.1 eV under the gas.", "values": [{"quantity": "energy of the saddle, from the layer and the gas apart", "eV": {"r²SCAN+rVV10": -2.79, "optB88-vdW": -2.43, "rev-vdW-DF2": -2.47, "r²SCAN+rVV10 on a finer k-mesh": -2.79}, "agreement": "The slab's 3 methods with dispersion agree on the sign, and span 0.36 eV, or 13% of r²SCAN+rVV10's value."}, {"quantity": "barrier, from the bound precursor to the saddle", "eV": {"r²SCAN+rVV10": 0.28, "optB88-vdW": 0.32, "rev-vdW-DF2": 0.26, "r²SCAN+rVV10 on a finer k-mesh": 0.26}, "agreement": "The slab's 3 methods with dispersion span 0.06 eV, or 21% of r²SCAN+rVV10's value."}, {"quantity": "that top less the same reaction's on the clean face, each from its own reactants apart, in its own cell and at its own best site, which needn't be the same one", "eV": {"r²SCAN+rVV10": 0.23, "optB88-vdW": 0.02, "rev-vdW-DF2": 0.15}, "agreement": "The slab's 3 methods with dispersion agree on the sign, and span 0.21 eV, or 91% of r²SCAN+rVV10's value."}, {"quantity": "reaction energy with all the products on the surface, from the layer and the gas apart", "eV": {"r²SCAN+rVV10": -3.09, "optB88-vdW": -2.72, "rev-vdW-DF2": -2.77, "r²SCAN+rVV10 on a finer k-mesh": -3.1}, "agreement": "The slab's 3 methods with dispersion agree on the sign, and span 0.37 eV, or 12% of r²SCAN+rVV10's value."}], "states": [{"state": "the reaction's top", "energy_eV": -2.79, "lengths_Å": {"Hf99–Cl100": 2.71, "Hf99–W79": 2.86, "Cl100–W74": 2.59}, "height_of_its_Hf_above_the_undisturbed_layer's_highest_heavy_atom_Å": -1.9, "bonded_neighbours_Å": {"W74": "Cl100 2.59, 10 W at 2.70 to 3.18", "W79": "Cl100 2.59, 10 W at 2.67 to 3.27, Hf99 2.86", "Hf99": "Cl101 2.38, Cl102 2.45, Cl103 2.48, Cl100 2.71, W79 2.86, W75 2.95, W70 3.05, W80 3.30", "Cl100": "W74 2.59, W79 2.59, Hf99 2.71"}, "bader_charges_e": {"W74": 0.15, "W79": -0.02, "Hf99": 1.94, "Cl100": -0.66}, "work_function_eV": 4.75, "dipole_e_Å": 0.24}, {"state": "the products on the surface", "energy_eV": -3.09, "lengths_Å": {"Hf99–Cl100": 4.65, "Hf99–W79": 2.77, "Cl100–W74": 2.61}, "height_of_its_Hf_above_the_undisturbed_layer's_highest_heavy_atom_Å": -1.9, "bonded_neighbours_Å": {"W74": "Cl100 2.61, 10 W at 2.68 to 3.16", "W79": "10 W at 2.66 to 3.24, Hf99 2.77", "Hf99": "Cl101 2.35, Cl102 2.44, Cl103 2.45, W79 2.77, W75 3.04, W70 3.10, W80 3.27", "Cl100": "W78 2.48, W77 2.60, W74 2.61"}, "bader_charges_e": {"W74": 0.16, "W79": -0.26, "Hf99": 1.84, "Cl100": -0.62}, "work_function_eV": 4.54, "dipole_e_Å": 0.41}]}, {"sort": "the reaction of a pose as DFT relaxed it", "equation": "HfCl₄ → its products* (Hf–Cl parted)", "outcome": "A pose that the learned potential had reached from the gas, with springs keeping the precursor whole, reacted as DFT relaxed it. No barrier before that pose was searched for.", "values": [{"quantity": "reaction energy with all the products on the surface, from the layer and the gas apart", "eV": {"r²SCAN+rVV10": -3.16, "optB88-vdW": -2.75, "rev-vdW-DF2": -2.81, "r²SCAN+rVV10 on a finer k-mesh": -3.17}, "agreement": "The slab's 3 methods with dispersion agree on the sign, and span 0.41 eV, or 13% of r²SCAN+rVV10's value."}], "states": [{"state": "the products on the surface", "energy_eV": -3.16, "height_of_its_Hf_above_the_undisturbed_layer's_highest_heavy_atom_Å": -1.8, "bonded_neighbours_Å": {"Hf99": "Cl103 2.35, Cl100 2.43, Cl101 2.45, W75 2.81, W79 2.97, W70 3.03, W80 3.32"}, "bader_charges_e": {"Hf99": 1.88}, "work_function_eV": 4.57, "dipole_e_Å": 0.39}], "positions_Å": {"the products on the surface": "W70 4.61 7.65 12.75; W72 1.74 11.95 12.63; W75 4.39 10.36 12.66; W76 4.31 13.17 12.66; W79 7.19 8.69 12.70; W80 6.91 11.38 12.76; Hf99 5.53 9.40 15.05; Cl100 7.54 8.05 15.23; Cl101 6.81 11.47 15.34; Cl102 3.42 11.87 14.56; Cl103 4.09 9.11 16.88"}}], "not_searched": ["No further reaction was searched, since in the learned potential the precursor reacts freely with the face itself."], "rates": {"celsius": [150, 250, 350], "gas_pressure_Pa": 10, "log10_collisions_with_a_site_per_second": [4.2, 4.1, 4.1], "the_whole_molecule": {"vibrations": "estimated", "entropy_of_adsorption_J_per_mol_K_at_250_C_and_1_bar": -200, "desorption": {"log10_prefactor_per_second_at_250_C": 18.3, "arrhenius_activation_energy_eV_at_250_C": {"r²SCAN+rVV10": 3.01, "rev-vdW-DF2": 2.67, "optB88-vdW": 2.69}, "log10_rate_constant_per_second": {"r²SCAN+rVV10": [-17.6, -10.7, -6.0], "rev-vdW-DF2": [-13.5, -7.4, -3.3], "optB88-vdW": [-13.7, -7.6, -3.4], "spread": [4.1, 3.3, 2.7]}}, "log10_share_of_sites_taken_if_it_did_not_react": {"r²SCAN+rVV10": [0.0, 0.0, 0.0], "rev-vdW-DF2": [0.0, 0.0, 0.0], "optB88-vdW": [0.0, 0.0, 0.0], "spread": [0.0, 0.0, 0.0]}}, "reactions": [{"equation": "HfCl₄ → HfCl₃* + Cl*", "note": "By r²SCAN+rVV10 at 150 °C its product mostly falls back, so its rate rests on the assumed further step, and would be higher if that is quicker, as when its parts move apart on the metal or one of them desorbs.", "vibrations": "from the clean face and estimated", "over_its_transition_state_from_the_bound_molecule": {"log10_prefactor_per_second_at_250_C": 13.1, "log10_rate_constant_per_second": {"r²SCAN+rVV10": [9.2, 9.9, 10.5], "rev-vdW-DF2": [9.5, 10.2, 10.7], "optB88-vdW": [8.8, 9.6, 10.2], "spread": [0.7, 0.6, 0.5]}}, "log10_rate_per_site_per_second_if_it_were_the_only_reaction": {"r²SCAN+rVV10": [0.2, 0.2, 0.3], "rev-vdW-DF2": [0.4, 0.4, 0.5], "optB88-vdW": [-0.3, -0.1, 0.0], "spread": [0.7, 0.5, 0.5]}}, {"equation": "HfCl₄ → its products* (Hf–Cl parted)", "note": "No barrier was found on the path to its product, so its rate is an upper limit.", "vibrations": "estimated", "log10_chance_that_a_colliding_molecule_reacts_before_it_leaves": {"r²SCAN+rVV10": [0.0, 0.0, 0.0], "rev-vdW-DF2": [0.0, 0.0, 0.0], "optB88-vdW": [0.0, 0.0, 0.0], "spread": [0.0, 0.0, 0.0]}, "log10_rate_per_site_per_second_if_it_were_the_only_reaction": {"r²SCAN+rVV10": [4.2, 4.1, 4.1], "rev-vdW-DF2": [4.2, 4.1, 4.1], "optB88-vdW": [4.2, 4.1, 4.1], "spread": [0.0, 0.0, 0.0]}}]}}, "run_times": ["annealing of the layer with the learned potential PET-MAD and D3(BJ), 2 runs (98 to 112 atoms): 224 to 567 s each on 16 vCPUs (AMD EPYC).", "search for the precursor's poses on the layer with the learned potential PET-MAD and D3(BJ), 2 runs (103 to 117 atoms): 379 to 493 s each on 16 vCPUs (AMD EPYC).", "search for the precursor's reaction in the layer with the learned potential PET-MAD and D3(BJ), 2 runs (103 to 117 atoms): 933 to 2,210 s each on 16 vCPUs (AMD EPYC).", "r²SCAN+rVV10 relaxation of a molecule in the DFT code, with the learned potential PET-MAD choosing the steps (5 atoms): 25 s on 8 vCPUs (AMD EPYC).", "r²SCAN+rVV10 single point of a molecule in the DFT code, with a search for lower electronic states, 2 runs (5 atoms): 30 to 46 s each on 8 vCPUs (AMD EPYC, Intel Xeon).", "r²SCAN+rVV10 relaxation, with the learned potential PET-MAD choosing the steps, 18 runs (98 to 117 atoms): 57 to 1,143 s each on 16 vCPUs (AMD EPYC, Intel Xeon).", "anneals by molecular dynamics, and relaxations with a learned potential, and not DFT, 5 runs (103 to 117 atoms): 81 to 139 s each on one shared H100.", "r²SCAN+rVV10 single point, with a search for lower electronic states, 12 runs (98 to 117 atoms): 706 to 3,387 s each on 16 vCPUs (AMD EPYC, Intel Xeon).", "r²SCAN+rVV10 search for a saddle in the DFT code, with the learned potential PET-MAD choosing the steps, 2 runs (103 to 117 atoms): 366 to 1,386 s each on 16 vCPUs (AMD EPYC, Intel Xeon).", "rev-vdW-DF2 single point, with a search for lower electronic states, 12 runs (98 to 117 atoms): 352 to 1,277 s each on 16 vCPUs (AMD EPYC, Intel Xeon).", "optB88-vdW single point, with a search for lower electronic states, 12 runs (98 to 117 atoms): 354 to 1,699 s each on 16 vCPUs (AMD EPYC, Intel Xeon).", "r²SCAN+rVV10 single point, with a search for lower electronic states, 12 runs (98 to 117 atoms): 624 to 3,185 s each on 32 vCPUs (AMD EPYC, Intel Xeon).", "rev-vdW-DF2 single point of a molecule in the DFT code, with a search for lower electronic states (5 atoms): 24 s on 8 vCPUs (AMD EPYC).", "optB88-vdW single point of a molecule in the DFT code, with a search for lower electronic states (5 atoms): 24 s on 8 vCPUs (AMD EPYC)."]}